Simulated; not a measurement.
{"formula": "CaTi2O4", "space_group": "Pnma", "property": "altermagnetism and spin splitting", "method": {"name": "r²SCAN+U (U = 1.4 eV on Ti)", "program": "dft", "known_error": "Its classing of a given order agreed with a second analysis for all 137 antiferromagnets in our tests, so it is as sure as the calculated order and structure."}, "notes": ["The remaining notes are on the crystal's structure and ground state.", "r²SCAN+U can choose the wrong magnetic order, or give one to a crystal that really has none.", "A U can give moments to a compound with one d electron that really has none, as it does the metal SrVO₃, and VO₂, whose ions really pair."], "values": {"is_altermagnet": false, "largest_spin_moment_within_a_sphere_μB": 0.66, "best_other_order_less_best_altermagnet_meV_per_magnetic_atom": -37}, "structure": {"cell": {"a": 9.303, "b": 3.085, "c": 10.815}, "sites": [["Ca", "4c", 0.2444, 0.25, 0.1518], ["Ti", "4c", 0.0684, 0.25, 0.3883], ["Ti", "4c", 0.0812, 0.25, 0.8942], ["O", "4c", 0.0855, 0.25, 0.5693], ["O", "4c", 0.2854, 0.25, 0.8329], ["O", "4c", 0.385, 0.25, 0.5279], ["O", "4c", 0.4807, 0.25, 0.278]], "relaxed_in": "r²SCAN+U (U = 1.4 eV on Ti)", "starting_structure": "a calculated one from the Alexandria database"}, "ground_state": {"method": "r²SCAN+U", "program": "dft", "energy_above_hull_meV_per_atom": 15, "magnetic_order": "antiferromagnetic"}, "notes_on_the_results": {"notes": ["In the calculated order, spins are opposed in all of the Ti1–Ti1 pairs at 3.08 Å and in all of the Ti2–Ti2 pairs at 3.08 Å. An element's sites are numbered as they come in the structure. The real crystal's pattern can be another.", "It isn't an altermagnet, since a translation takes one spin's atoms to the other's, which makes the two spins' bands the same at every k-point. Of the orders that were searched, the best altermagnet lies 37 meV per Ti higher. That compares the best order of each sort on the structure and k-points of the search's rougher runs, and so leaves out what each gains by relaxing.", "The remaining notes are on the crystal's structure and ground state.", "The crystal lies 15 meV per atom above another structure of this formula, a measured one (COD 1008153) in space group Cmcm."]}}